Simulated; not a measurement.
{"formula": "TlSr2YCu2O7", "space_group": "P4/mmm", "property": "electric field gradients and quadrupole couplings", "method": {"name": "r²SCAN+U (U = 3 eV on Cu)", "program": "dft", "known_error": "In our tests on 74 crystals, none a known magnet or with a U, 83 quadrupole couplings lay typically 10% from the measured ones, but small ones can be far off, and in four salts with nearly degenerate d orbitals Fe's Mössbauer splittings were mostly 1.6 to 3 times too large."}, "notes": ["The gradients are for atoms at rest. Vzz is the tensor's principal value of largest size. A coupling is the size of eQVzz/h, for the isotope's tabulated quadrupole moment Q (Stone, IAEA, INDC(NDS)-0833, 2021). A site's number counts its element's sites in the structure's order.", "Spin–orbit coupling is left out, which can move the gradients at and beside Tl. In our tests it moved some heavy elements' by next to nothing, and Bi's in Bi₂Se₃ by over half.", "We haven't compared a gradient at Tl with measurement, so the known error doesn't cover it.", "The gradients are those of the magnetic state, whose order, uneven filling of the orbitals or slight distortion can give a site a gradient or an asymmetry that the structure's symmetry forbids. Where it makes a site's atoms differ, the largest is given. An NQR line leaves out the hyperfine field of that order, which would split it.", "The remaining notes are on the crystal's structure and ground state.", "In our tests on ten oxides and oxychlorides of divalent Cu, the gap in r²SCAN with a U missed measured ones by 0.4 eV on average, and was from 1.0 too narrow to 0.4 too wide.", "r²SCAN+U can choose the wrong magnetic order, or give one to a crystal that really has none.", "Where Cu is beyond divalent, the gap and the moments can be false: r²SCAN with a U gave both to LaCuO₃, whose films are paramagnetic metals (Wang et al., arXiv:2504.07369, 2025)."], "caution": "The crystal's structure or ground state is in some doubt; see the notes after the results.", "values": {"sites": {"Tl": {"Vzz_1e21_V_per_m2": -55.7, "asymmetry": 0.0}, "Sr": {"Vzz_1e21_V_per_m2": -4.22, "asymmetry": 0.0, "isotope": "87Sr", "quadrupole_coupling_size_MHz": 31.1, "highest_NQR_line_MHz": 5.19}, "Y": {"Vzz_1e21_V_per_m2": -2.86, "asymmetry": 0.0}, "Cu": {"Vzz_1e21_V_per_m2": -7.79, "asymmetry": 0.0, "Vzz_axis": "along c", "isotope": "63Cu", "quadrupole_coupling_size_MHz": 41.4, "highest_NQR_line_MHz": 20.7}, "O1": {"Vzz_1e21_V_per_m2": -7.36, "asymmetry": 0.0, "isotope": "17O", "quadrupole_coupling_size_MHz": 4.56, "highest_NQR_line_MHz": 1.37}, "O2": {"Vzz_1e21_V_per_m2": 13.2, "asymmetry": 0.0, "isotope": "17O", "quadrupole_coupling_size_MHz": 8.19, "highest_NQR_line_MHz": 2.46}, "O3": {"Vzz_1e21_V_per_m2": 9.31, "asymmetry": 0.33, "isotope": "17O", "quadrupole_coupling_size_MHz": 5.76, "highest_NQR_line_MHz": 1.69}}}, "structure": {"cell": {"a": 3.798, "c": 11.995}, "sites": [["Tl", "1a", 0, 0, 0], ["Sr", "2h", 0.5, 0.5, 0.2079], ["Y", "1d", 0.5, 0.5, 0.5], ["Cu", "2g", 0, 0, 0.3628], ["O", "1c", 0.5, 0.5, 0], ["O", "2g", 0, 0, 0.1725], ["O", "4i", 0, 0.5, 0.3796]], "relaxed_in": "r²SCAN+U (U = 3 eV on Cu)", "starting_structure": "a calculated one from the Materials Project"}, "ground_state": {"method": "r²SCAN+U", "program": "dft", "energy_above_hull_meV_per_atom": 0, "magnetic_order": "antiferromagnetic"}, "notes_on_the_results": {"notes": ["By Löwdin's projections, Cu's d orbitals hold 9.31 electrons, and dxy + dx²−y² − (dxz + dyz)/2 − dz² is −0.53, with z along the axis of Vzz. These counts move charge from anions to cations, so they compare only between sites with like neighbours, and to about 0.03 electron. A positive imbalance makes Vzz more positive, but uneven p orbitals, which aren't counted, often outweigh it.", "The remaining notes are on the crystal's structure and ground state.", "The electrons with a U may settle in several states, and this is the lowest that a search found in this cell."]}, "run_times": {"this_property": ["r²SCAN+U single point with electric field gradients (26 atoms, 100 k-points, spin-polarised): 15 s on 16 vCPUs (AMD EPYC).", "r²SCAN+U single point (26 atoms, 100 k-points, spin-polarised): 30 s on 16 vCPUs (AMD EPYC).", "Together these used 12 vCPU-minutes."]}}